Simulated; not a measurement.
{"formula": "Mg2Si", "space_group": "Fm-3m", "property": "the optical frequencies, with the atoms that move in each", "method": {"name": "lattice dynamics at Γ, starting from the crystal as relaxed in r²SCAN+rVV10", "program": "our DFT code", "run_in": "r²SCAN+rVV10", "as_run": ["Our DFT code calculated the vibrations at Γ from displacements in r²SCAN+rVV10, for the relaxed crystal."], "in_general": "The harmonic frequencies at the zone centre of the primitive cell are calculated in the ground state's own method and magnetic order, for a metal or an insulator. They leave out the longitudinal shift, anharmonicity and the rest of the zone, so they can't show that a crystal is stable. Against 15 or more crystals' measurements, r²SCAN's and HSE06's highest frequency was typically 2 or 3% off, more if soft. Our DFT code gives the force constants, or VASP the forces on displaced atoms, from which our own scripts take them. The scripts impose the crystal's symmetry and the acoustic sum rule, and find the modes."}, "notes": ["Our DFT code calculated the vibrations at Γ from displacements in r²SCAN+rVV10, for the relaxed crystal."], "structure": {"cell": {"a": 6.327}, "sites": [["Mg", "8c", 0.25, 0.25, 0.25], ["Si", "4a", 0, 0, 0]], "relaxed_in": "r²SCAN+rVV10", "starting_structure": "a measured one from the Crystallography Open Database"}, "values": {"lowest_optical_vibration_at_Γ_in_cm⁻¹": 267, "highest_vibration_at_Γ_without_the_longitudinal_shift_in_cm⁻¹": 287}, "notes_on_the_results": {"notes": ["Optical vibrations at Γ in cm⁻¹, each with the element that has the largest share of its kinetic energy: 267 (×3, 100% Mg), 287 (×3, 63% Si). In a polar crystal these are the transverse frequencies.", "Each element's frequency in cm⁻¹, if one of its atoms moved in every primitive cell, all in step, with the other atoms held, as a root mean square over sites and directions: Mg 225 and Si 229. The root mean square of all the frequencies at Γ, with the three acoustic ones as zero, is 226 cm⁻¹."]}, "run_times": {"this_calculation": ["Our DFT code, r²SCAN+rVV10 finite-difference Γ-point phonons with their ground state (3 atoms, 6×6×6 k-mesh): 12 s on 4 vCPUs (Intel Xeon)."]}}